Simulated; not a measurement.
{"formula": "BeO", "space_group": "P6_3/m", "property": "band gap under pressure", "method": {"name": "r²SCAN, from cells of slightly less and more volume with the shape and atoms relaxed, at 0 K", "program": "dft", "known_error": "In our tests of r²SCAN on nine mostly stiff crystals without moments, the gap's dE/d ln V was on average 1.0 eV from the measured one and its dE/dP 7 meV per GPa, though a soft crystal's error per GPa can be many times that."}, "notes": ["The remaining notes are on the crystal's structure and ground state.", "The gap in r²SCAN is typically 20 to 30% too narrow, by our tests."], "caution": "The crystal's structure or ground state is in some doubt; see the notes after the results.", "values": {"gap_slope_with_pressure_meV_per_GPa": 30.7, "gap_slope_with_log_volume_eV": -5.53, "least_direct_gap_slope_with_log_volume_eV": -6.18, "hydrostatic_bulk_modulus_GPa": 180}, "measured": ["Measured on BeO (bromellite, P63mc): bulk modulus 210 GPa.", "Measured on BeO (wurtzite, P63mc): bulk modulus 224 GPa."], "structure": {"cell": {"a": 6.389, "c": 2.746}, "sites": [["Be", "6h", 0.0667, 0.4051, 0.25], ["O", "6h", 0.0907, 0.6866, 0.25]], "relaxed_in": "r²SCAN", "starting_structure": "a calculated one from the Alexandria database"}, "ground_state": {"method": "r²SCAN", "program": "dft", "energy_above_hull_meV_per_atom": 72, "band_gap_eV": 7.09, "magnetic_order": "none"}, "notes_on_the_results": {"notes": ["With 2% less and more volume (steps of 0.02 in ln V), and the shape and atoms relaxed, the pressure changes by +3.74 and −3.47 GPa, which is a bulk modulus of 180 GPa. Each 1% of volume changes a by 0.36% and c by 0.27%.", "The r²SCAN gap changes by +110 meV when squeezed and by −111 meV when stretched, so dE/d ln V is −5.53 eV and dE/dP is 30.7 meV per GPa.", "The least direct gap changes by +124 meV when squeezed and by −124 meV when stretched, so its dE/d ln V is −6.18 eV and its dE/dP is 34.3 meV per GPa.", "The remaining notes are on the crystal's structure and ground state.", "The crystal lies 72 meV per atom above another structure of this formula, a measured one (COD 9008861) in space group P6_3mc."]}, "run_times": {"this_property": ["r²SCAN relaxation in a fixed cell, 5 runs (12 atoms, 504 k-points): from 6 s (2 steps) to 8 s (4 steps) on 16 vCPUs (AMD EPYC), summing to 33 s.", "r²SCAN single point with band energies, 3 runs (12 atoms, bands at 62 k-points): from 6 s (144 k-points) to 7 s (128 k-points) on 4 vCPUs (AMD EPYC), summing to 20 s.", "Together these used 10 vCPU-minutes."]}}